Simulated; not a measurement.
{"formula": "NiSbAsO6", "space_group": "P-31c", "property": "band gap and magnetic moments under pressure", "method": {"name": "r²SCAN+U (U = 2.4 eV on Ni), from cells of slightly less and more volume with the shape and atoms relaxed, at 0 K", "program": "dft", "known_error": "In our tests of r²SCAN on nine mostly stiff crystals without moments, the gap's dE/d ln V was on average 1.0 eV from the measured one and its dE/dP 7 meV per GPa, though a soft crystal's error per GPa can be many times that, and those tests say nothing of a magnet's slopes."}, "notes": ["The slopes leave out spin–orbit coupling, which can change them.", "The remaining notes are on the crystal's structure and ground state.", "In our tests on oxides of divalent Mn or Ni, the gap in r²SCAN with a U was mostly too narrow, by up to 1.8 eV.", "r²SCAN+U can choose the wrong magnetic order, or give one to a crystal that really has none."], "caution": "Some of these results are doubtful; see the notes after them.", "structure": {"cell": {"a": 4.982, "c": 8.853}, "sites": [["Ni", "2b", 0, 0, 0], ["Sb", "2c", "1/3", "2/3", 0.25], ["As", "2d", "2/3", "1/3", 0.25], ["O", "12i", 0.0215, 0.3665, 0.6335]], "relaxed_in": "r²SCAN+U (U = 2.4 eV on Ni)", "starting_structure": "a calculated one from the Alexandria database"}, "values": {"gap_slope_with_pressure_meV_per_GPa": 29.3, "gap_slope_with_log_volume_eV": -4.39, "least_direct_gap_slope_with_log_volume_eV": null, "log_moment_slope_with_log_volume": -0.02, "hydrostatic_bulk_modulus_GPa": 150}, "ground_state": {"method": "r²SCAN+U", "program": "dft", "energy_above_hull_meV_per_atom": 63, "band_gap_eV": 2.83, "band_gap_with_spin_orbit_eV": 2.83, "magnetic_order": "antiferromagnetic"}, "notes_on_the_results": {"notes": ["With 2% less and more volume (steps of 0.02 in ln V), and the shape and atoms relaxed, in the same magnetic order, the pressure changes by +3.15 and −2.85 GPa, which is a bulk modulus of 150 GPa. Each 1% of volume changes a by 0.20% and c by 0.60%.", "The r²SCAN+U gap changes by +87 meV when squeezed and by −88 meV when stretched, so dE/d ln V is −4.39 eV and dE/dP is 29.3 meV per GPa.", "The least direct gap changes by +99 meV when squeezed and by −113 meV when stretched. Those make no single slope. The squeezed side alone gives a dE/d ln V of −4.97 eV and the stretched side −5.66, and neither counts as a result.", "The integral of the spin density's size, which is 0.22 μB per atom, changes by +0.03% when squeezed and by −0.04% when stretched, so d ln m/d ln V is −0.02."]}, "run_times": {"this_property": ["r²SCAN+U relaxation in a fixed cell, 5 runs (18 atoms, 320 k-points, spin-polarised): from 20 s (1 step) to 40 s (4 steps) on 16 vCPUs (AMD EPYC), summing to 2.5 min.", "r²SCAN+U single point with band energies, 3 runs (18 atoms, 320 k-points, bands at 32 k-points, spin-polarised): 15 to 19 s each on 16 vCPUs (AMD EPYC), summing to 51 s.", "Together these used 53 vCPU-minutes."]}}